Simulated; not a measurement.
{"formula": "C16H11BrN2O3", "space_group": "P-1", "property": "electric field gradients and quadrupole couplings", "method": {"name": "r²SCAN+rVV10", "program": "dft", "known_error": "In our tests on 74 crystals, 83 quadrupole couplings of various elements lay typically 10% from the measured ones, and within 25% four times in five, though small ones can be far off."}, "notes": ["The gradients are for atoms at rest. Vzz is the tensor's principal value of largest size. A coupling is the size of eQVzz/h, for the isotope's tabulated quadrupole moment Q (Stone, IAEA, INDC(NDS)-0833, 2021). A site's number counts its element's sites in the structure's order.", "Our tests had no ²H, and no ¹⁴N in a molecule. Where water or a CH₃, NH₃ or NH₄ group turns, a measured coupling is an average, and can be far smaller.", "The remaining notes are on the crystal's structure and ground state.", "In a crystal of molecules, the gap in r²SCAN+rVV10 was typically 35 to 45% narrower than by G₀W₀ in our tests."], "caution": "Some of these results are doubtful; see the notes after them.", "values": {"sites": {"C1": {"Vzz_1e21_V_per_m2": 1.82, "asymmetry": 0.39}, "C2": {"Vzz_1e21_V_per_m2": 2.57, "asymmetry": 0.2}, "C3": {"Vzz_1e21_V_per_m2": 4.73, "asymmetry": 0.14}, "C4": {"Vzz_1e21_V_per_m2": 2.56, "asymmetry": 0.96}, "C5": {"Vzz_1e21_V_per_m2": 2.58, "asymmetry": 0.5}, "C6": {"Vzz_1e21_V_per_m2": 3.4, "asymmetry": 0.22}, "C7": {"Vzz_1e21_V_per_m2": -2.74, "asymmetry": 0.37}, "C8": {"Vzz_1e21_V_per_m2": 3.46, "asymmetry": 0.21}, "C9": {"Vzz_1e21_V_per_m2": 2.21, "asymmetry": 0.17}, "C10": {"Vzz_1e21_V_per_m2": 2.93, "asymmetry": 0.19}, "C11": {"Vzz_1e21_V_per_m2": 2.82, "asymmetry": 0.19}, "C12": {"Vzz_1e21_V_per_m2": 2.74, "asymmetry": 0.13}, "C13": {"Vzz_1e21_V_per_m2": 3.22, "asymmetry": 0.62}, "C14": {"Vzz_1e21_V_per_m2": 3.13, "asymmetry": 0.01}, "C15": {"Vzz_1e21_V_per_m2": 2.83, "asymmetry": 0.86}, "C16": {"Vzz_1e21_V_per_m2": 2.98, "asymmetry": 0.19}, "H1": {"Vzz_1e21_V_per_m2": 2.84, "asymmetry": 0.08, "isotope": "2H", "quadrupole_coupling_size_MHz": 0.196, "highest_NQR_line_MHz": 0.151}, "H2": {"Vzz_1e21_V_per_m2": 2.62, "asymmetry": 0.1, "isotope": "2H", "quadrupole_coupling_size_MHz": 0.181, "highest_NQR_line_MHz": 0.14}, "H3": {"Vzz_1e21_V_per_m2": 2.64, "asymmetry": 0.09, "isotope": "2H", "quadrupole_coupling_size_MHz": 0.182, "highest_NQR_line_MHz": 0.141}, "H4": {"Vzz_1e21_V_per_m2": 2.76, "asymmetry": 0.07, "isotope": "2H", "quadrupole_coupling_size_MHz": 0.191, "highest_NQR_line_MHz": 0.146}, "H5": {"Vzz_1e21_V_per_m2": 2.89, "asymmetry": 0.05, "isotope": "2H", "quadrupole_coupling_size_MHz": 0.199, "highest_NQR_line_MHz": 0.152}, "H6": {"Vzz_1e21_V_per_m2": 2.85, "asymmetry": 0.05, "isotope": "2H", "quadrupole_coupling_size_MHz": 0.197, "highest_NQR_line_MHz": 0.15}, "H7": {"Vzz_1e21_V_per_m2": 2.9, "asymmetry": 0.07, "isotope": "2H", "quadrupole_coupling_size_MHz": 0.201, "highest_NQR_line_MHz": 0.154}, "H8": {"Vzz_1e21_V_per_m2": 2.9, "asymmetry": 0.07, "isotope": "2H", "quadrupole_coupling_size_MHz": 0.2, "highest_NQR_line_MHz": 0.154}, "H9": {"Vzz_1e21_V_per_m2": 2.85, "asymmetry": 0.06, "isotope": "2H", "quadrupole_coupling_size_MHz": 0.197, "highest_NQR_line_MHz": 0.15}, "H10": {"Vzz_1e21_V_per_m2": 2.96, "asymmetry": 0.07, "isotope": "2H", "quadrupole_coupling_size_MHz": 0.204, "highest_NQR_line_MHz": 0.157}, "H11": {"Vzz_1e21_V_per_m2": 2.74, "asymmetry": 0.08, "isotope": "2H", "quadrupole_coupling_size_MHz": 0.189, "highest_NQR_line_MHz": 0.146}, "O1": {"Vzz_1e21_V_per_m2": 16.5, "asymmetry": 0.52, "isotope": "17O", "quadrupole_coupling_size_MHz": 10.2, "highest_NQR_line_MHz": 2.93}, "O2": {"Vzz_1e21_V_per_m2": -22.4, "asymmetry": 0.62, "isotope": "17O", "quadrupole_coupling_size_MHz": 13.8, "highest_NQR_line_MHz": 3.9}, "O3": {"Vzz_1e21_V_per_m2": -22.2, "asymmetry": 0.63, "isotope": "17O", "quadrupole_coupling_size_MHz": 13.7, "highest_NQR_line_MHz": 3.86}, "N1": {"Vzz_1e21_V_per_m2": -2.09, "asymmetry": 0.37, "isotope": "14N", "quadrupole_coupling_size_MHz": 1.03, "highest_NQR_line_MHz": 0.869}, "N2": {"Vzz_1e21_V_per_m2": -8.63, "asymmetry": 0.02, "isotope": "14N", "quadrupole_coupling_size_MHz": 4.27, "highest_NQR_line_MHz": 3.22}, "Br": {"Vzz_1e21_V_per_m2": 76.8, "asymmetry": 0.09, "Vzz_axis": "towards a neighbouring C", "isotope": "79Br", "quadrupole_coupling_size_MHz": 574, "highest_NQR_line_MHz": 287}}}, "structure": {"cell": {"a": 8.518, "b": 9.781, "c": 9.833, "alpha": 112.76, "beta": 108.04, "gamma": 101.73}, "sites": [["C", "2i", 0.0356, 0.1062, 0.2096], ["C", "2i", 0.0525, 0.2611, 0.5865], ["C", "2i", 0.0561, 0.5162, 0.3425], ["C", "2i", 0.0814, 0.8593, 0.152], ["C", "2i", 0.0942, 0.4247, 0.6766], ["C", "2i", 0.0992, 0.2247, 0.9275], ["C", "2i", 0.1064, 0.2763, 0.2832], ["C", "2i", 0.1482, 0.9794, 0.8681], ["C", "2i", 0.1583, 0.0265, 0.2177], ["C", "2i", 0.185, 0.1978, 0.5991], ["C", "2i", 0.2155, 0.1428, 0.9384], ["C", "2i", 0.2712, 0.5244, 0.78], ["C", "2i", 0.3396, 0.1233, 0.2836], ["C", "2i", 0.3616, 0.2977, 0.7008], ["C", "2i", 0.3907, 0.2857, 0.3508], ["C", "2i", 0.4036, 0.4604, 0.7911], ["H", "2i", 0.0854, 0.816, 0.4952], ["H", "2i", 0.1325, 0.5445, 0.2792], ["H", "2i", 0.1483, 0.5715, 0.4715], ["H", "2i", 0.1477, 0.3526, 0.9738], ["H", "2i", 0.1513, 0.0708, 0.5271], ["H", "2i", 0.236, 0.9138, 0.8732], ["H", "2i", 0.3047, 0.6514, 0.8511], ["H", "2i", 0.3576, 0.2076, 0.9986], ["H", "2i", 0.466, 0.2497, 0.7076], ["H", "2i", 0.4585, 0.4627, 0.1297], ["H", "2i", 0.4706, 0.639, 0.5958], ["O", "2i", 0.0129, 0.6537, 0.7237], ["O", "2i", 0.1637, 0.6401, 0.0749], ["O", "2i", 0.292, 0.8221, 0.3303], ["N", "2i", 0.189, 0.768, 0.187], ["N", "2i", 0.2759, 0.3627, 0.3543], ["Br", "2i", 0.4835, 0.9611, 0.7433]], "relaxed_in": "r²SCAN+rVV10", "starting_structure": "a measured one from the Crystallography Open Database"}, "ground_state": {"method": "r²SCAN+rVV10", "program": "dft", "energy_above_hull_meV_per_atom": 383, "magnetic_order": "none"}, "notes_on_the_results": {"notes": ["By Löwdin's projections, Br's p orbital along the axis of Vzz holds 1.19 electrons, and the two across it 1.94 each on average. These counts move charge from anions to cations, so they compare only between sites with like neighbours, and to about 0.03 electron. In our tests such counts followed large changes of a gradient, but not always those of about 10%.", "Where the asymmetry is near 1, Vzz's sign and axis say little."]}, "run_times": {"this_property": ["r²SCAN+rVV10 single point with electric field gradients (66 atoms, 80 k-points): 27 s on 16 vCPUs (AMD EPYC).", "r²SCAN+rVV10 single point (66 atoms, 80 k-points): 77 s on 16 vCPUs (Intel Xeon).", "Together these used 28 vCPU-minutes."]}}